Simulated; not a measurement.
{"formula": "NiFeF4", "space_group": "Pnc2", "property": "orbital make-up of the electronic states", "method": {"name": "r²SCAN+U (U = 2.4 eV on Ni and 2.5 eV on Fe), with Löwdin's projections of the states", "program": "our DFT code", "known_error": "In our tests on eleven compounds of Cr to Ni, VASP's U, which acts on other orbitals than our DFT code's, gave the d states 1 to 9 points more of the valence edge, in one made the lowest empty state another band's, and moved the d states' centre up by up to 0.4 eV and the anion's p down by up to 0.6 in the five where those were compared, while another choice of orbitals often changes a share by 10 to 60% of itself."}, "notes": ["Our DFT code projects the states on free atoms' orbitals, made orthogonal by Löwdin's method, and our own script averages over energy, so counts and shares are approximate.", "A shell's centre is the mean energy of the middle 80% of its filled states, over all its element's atoms, and its marks are the means around their 10% and 90% points. Its count includes its share of the bonds, so a formally empty shell has one too.", "What a shell has below the lowest energy that is counted, as in the 2s bands of N, O and F, is left out, so its count can be short.", "Energies are from the valence-band top, and states are counted down to −12 eV. A shell may have gaps between its marks, so its centre is a mean and needn't be a level. Weight in a distant band can pull a mark far out, and the centre too.", "The U lowers the filled states of the shell that it acts on and raises the empty ones, so these figures depend on its size.", "The shares of the highest filled and the lowest empty state are means over any states that are degenerate with them. Those within 0.3 eV can differ, since a flatter band nearby can outweigh that state.", "The rest of the states lies in shells that aren't named, such as most elements' outer s, or in no orbital, as between the atoms. Most metals' empty p shells aren't projected on, so their neighbours' counts and shares take in part of that weight.", "The remaining notes are on the crystal's structure and ground state.", "In our tests on five chlorides and bromides, the gap in r²SCAN with a U was up to 1.5 eV too narrow. We have tested no fluoride, whose gap may be several eV too narrow.", "r²SCAN+U can choose the wrong magnetic order, or give one to a crystal that really has none."], "caution": "The crystal's structure or ground state is in some doubt; see the notes after the results.", "values": {"filled_shells": {"Ni 3d": {"electrons_per_atom": 8.1, "centre_eV": -3.81, "lower_mark_eV": -7.0, "upper_mark_eV": -2.5}, "Fe 3d": {"electrons_per_atom": 6.1, "centre_eV": -3.3, "lower_mark_eV": -6.7, "upper_mark_eV": -0.3}, "F 2p": {"electrons_per_atom": 5.7, "centre_eV": -5.42, "lower_mark_eV": -7.3, "upper_mark_eV": -3.1}}, "shares_within_0.3_eV_of_the_valence_band_top_percent": {"Fe 3d": 93, "F 2p": 6, "the rest": 1}, "shares_within_0.3_eV_of_the_conduction_band_bottom_percent": {"Ni 3d": 86, "F 2p": 8, "Fe 3d": 2, "the rest": 4}, "shares_of_the_highest_filled_state_percent": {"Fe 3d": 92, "F 2p": 8, "Ni 3d": 1}, "shares_of_the_lowest_empty_state_percent": {"Ni 3d": 88, "F 2p": 6, "the rest": 5}}, "structure": {"cell": {"a": 5.28, "b": 4.678, "c": 5.623}, "sites": [["Ni", "2a", 0, 0, 0], ["Fe", "2b", 0.5, 0, 0.3046], ["F", "4c", 0.1608, 0.2384, 0.2615], ["F", "4c", 0.3244, 0.7233, 0.5277]], "relaxed_in": "r²SCAN+U (U = 2.4 eV on Ni and 2.5 eV on Fe)", "starting_structure": "a calculated one from the Alexandria database"}, "ground_state": {"method": "r²SCAN+U", "program": "our DFT code", "energy_above_hull_meV_per_atom": 19, "magnetic_order": "antiferromagnetic"}, "notes_on_the_results": {"notes": ["The remaining notes are on the crystal's structure and ground state.", "Another structure of this formula, one built by analogy with a form of NaMnF₄, in space group P2_1/c, lies 18 meV per atom below the crystal.", "The electrons with a U may settle in several states, and this is the lowest that a search found in this cell."]}, "run_times": {"this_property": ["Our DFT code, r²SCAN+U single point with density of states (12 atoms, 150 k-points, 1,320-point k-mesh for the density of states, spin-polarised): 89 s on 16 vCPUs (AMD EPYC)."]}}